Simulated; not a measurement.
{"formula": "GdCu5", "space_group": "F-43m", "property": "altermagnetism and spin splitting", "method": {"name": "r²SCAN", "program": "dft", "known_error": "Its classing of a given order agreed with a second analysis for all 137 antiferromagnets in our tests, so it is as sure as the calculated order and structure."}, "notes": ["In the calculated order, spins are opposed in half of the Gd–Gd pairs at 4.95 Å and in all at 7.00 Å. The real crystal's pattern can be another.", "The remaining notes are on the crystal's structure and ground state.", "r²SCAN can choose the wrong magnetic order in a metal."], "caution": "The crystal's structure or ground state is in some doubt; see the notes after the results.", "structure": {"cell": {"a": 7.003}, "sites": [["Gd", "4a", 0, 0, 0], ["Cu", "4c", 0.25, 0.25, 0.25], ["Cu", "16e", 0.6234, 0.6234, 0.6234]], "relaxed_in": "r²SCAN", "starting_structure": "a calculated one from the Open Quantum Materials Database"}, "values": {"is_altermagnet": false, "largest_spin_moment_within_a_sphere_μB": 7.07}, "ground_state": {"method": "r²SCAN", "program": "dft", "energy_above_hull_meV_per_atom": 26, "magnetic_order": "antiferromagnetic"}, "notes_on_the_results": {"notes": ["It isn't an altermagnet, since a translation takes one spin's atoms to the other's, which makes the two spins' bands the same at every k-point. None of the orders that were searched is one.", "The remaining notes are on the crystal's structure and ground state.", "The crystal lies 26 meV per atom above another structure of this formula, a measured one (COD 1524183) in space group P6/mmm."]}}